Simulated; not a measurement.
{"material": "amorphous Al₅₄La₄₆ oxynitride with 20% N", "family": "amorphous high-κ oxides", "design": {"base": "Al", "second": "La", "second_percent": 46, "third": null, "third_percent": 0, "fourth": null, "fourth_percent": 0, "nitrogen": 20}, "nominal_atomic_percent": {"Al": 22.85, "La": 19.46, "N": 11.54, "O": 46.15}, "method": "One cell of this glass, which learned potentials quenched from the melt and DFT then relaxed. One cell's values scatter about the glass's. Springs kept the hot anions from pairing. So fast a quench leaves more disorder than a real glass has, and the composition may really crystallise or unmix. VASP then calculated the cells in r²SCAN+rVV10 at one k-point, without spin. A cell counts as relaxed if no force is over 0.15 eV/Å. A learned potential proposes how the ions follow a strain or a field, and directions in which it slides are pinned. That can leave one cell's modulus a fifth too high. The moduli are Voigt's averages, an upper bound. Neighbours are counted within 1.32 times the cation's usual distance to its three nearest anions, and their means are over the cations. The mean bond length averages each kind of bond's median. The formation energy is from the elements' crystals and molecules, whose runs had their own cutoff and k-meshes, with no correction. The electrons' responses are plain r²SCAN's. The spectrum is of independent electrons on a finer mesh, with the empty bands raised by HSE06's shift. Tauc's line is fitted where α is 30,000 to 200,000 per cm, and no gap is given where it ends well below the cells' lowest transitions. The index is at 633 nm, from ε∞ in a finite field, with that spectrum's dispersion.", "check_against_measurements": {"summary": "Against measurements on dense films and bulk glasses of oxides and oxynitrides, this method's mean error, and its root-mean-square error in a change, were: density 1% low and 5% (45 cases); Young's modulus 18% low and 21% (29 cases); index 1% high and 3% (34 cases); dielectric constant κ 3% low and 37% (76 cases); Tauc gap 13% low and 23% (31 cases, and 1 with no value). Over amorphous materials of all sorts, they were 1% high and 2% for 50 bond lengths, and 1% high and 13% for 53 coordination numbers. No formation energy or thermal conductivity was compared.", "properties": {"density": {"bar": "met", "least_change_taken_as_resolved": "12%"}, "Young's modulus": {"bar": "missed, with an error in a change of 21% (23% among films), against a bar of 11% and 64% for predicting no change", "least_change_taken_as_resolved": "26%"}, "refractive index": {"bar": "missed, with an error in a change of 4.1% among films, against a bar of 3.5% and 19% for predicting no change", "least_change_taken_as_resolved": "7%"}, "dielectric constant κ": {"bar": "missed, with an error in a change of 37% (45% among films), against a bar of 15% and 90% for predicting no change", "least_change_taken_as_resolved": "57%"}, "Tauc gap": {"bar": "missed, with an error in a change of 23%, against a bar of 9% and 39% for predicting no change", "least_change_taken_as_resolved": "26%"}, "mean bond length": {"bar": "missed, with an error in a change of 2.7% among films, against a bar of 2% and 22% for predicting no change", "least_change_taken_as_resolved": "4%"}, "mean coordination number": {"bar": "missed, with an error in a change of 13% (15% among films), against a bar of 10% and 69% for predicting no change", "least_change_taken_as_resolved": "17%"}}}, "known_limit": "In the comparison with measurements, five of nine films with much La or Zr had a calculated κ of 1.6 to 1.8 times the measured one, though two of LaLuO₃ had a third too little. So a rise in κ that comes from adding either may not be real.", "atoms_in_the_cell": {"Al": 23, "La": 19, "N": 12, "O": 45}, "density_g_per_cm3": 4.811, "youngs_modulus_gpa": 102.574, "mean_coordination": 5.167, "mean_bond_length_angstrom": 2.212, "formation_energy_ev_per_atom": -2.984, "static_dielectric_constant": 17.155, "refractive_index": 1.998, "tauc_gap_ev": 3.874, "bulk_modulus_gpa": 99.305, "shear_modulus_gpa": 38.624, "electronic_dielectric_constant": 3.85, "hse06_gap_between_levels_at_gamma_ev": 3.358, "failures": [], "structure_from_the_learned_potential": {"cubic_cell_side_angstrom": 11.279, "positions_angstrom": {"Al": [[4.941, 8.135, 7.741], [4.373, 10.682, 6.268], [4.0, 4.228, 5.218], [4.671, 10.636, 1.776], [9.238, 9.22, 0.021], [6.412, 2.566, 9.329], [3.083, 2.892, 2.818], [9.34, 3.68, 2.371], [0.567, 2.293, 3.685], [5.57, 9.452, 3.904], [1.719, 5.478, 3.948], [8.149, 6.452, 1.656], [4.021, 6.449, 9.754], [2.755, 8.324, 2.197], [0.448, 2.898, 9.963], [10.736, 6.497, 5.846], [2.488, 10.162, 8.159], [1.933, 11.26, 2.791], [10.712, 1.191, 0.955], [5.815, 5.029, 7.705], [4.744, 2.347, 6.885], [8.759, 8.566, 5.158], [2.295, 1.348, 5.565]], "La": [[2.124, 4.734, 7.649], [9.176, 4.596, 10.367], [9.739, 0.541, 9.424], [10.859, 7.949, 2.512], [0.341, 7.544, 8.97], [5.752, 4.308, 1.239], [5.902, 7.775, 0.687], [2.418, 8.047, 5.331], [2.032, 5.449, 0.565], [1.301, 10.171, 11.096], [5.917, 10.752, 9.672], [3.348, 1.815, 10.517], [11.139, 10.482, 6.079], [9.908, 3.089, 6.272], [6.66, 2.425, 4.275], [6.981, 5.953, 4.87], [8.266, 10.59, 2.709], [7.607, 11.17, 6.486], [8.08, 7.633, 8.112]], "N": [[5.469, 3.917, 6.25], [0.639, 1.276, 10.808], [1.62, 9.456, 3.119], [8.972, 6.853, 5.695], [6.06, 6.803, 7.111], [2.842, 5.598, 5.375], [9.747, 10.915, 0.614], [6.518, 6.29, 2.534], [2.598, 11.103, 6.574], [2.589, 1.398, 3.749], [8.566, 8.279, 1.476], [7.197, 9.167, 4.516]], "O": [[7.582, 3.375, 2.431], [7.477, 5.891, 0.046], [10.853, 8.447, 11.001], [3.173, 8.523, 7.6], [1.583, 3.856, 3.217], [4.331, 5.145, 8.641], [0.542, 1.67, 5.409], [4.329, 9.4, 5.099], [7.465, 1.163, 8.941], [10.0, 9.376, 4.138], [2.248, 6.357, 9.58], [9.572, 5.427, 1.927], [10.309, 3.137, 3.737], [6.99, 4.134, 8.775], [5.056, 7.897, 9.528], [4.471, 8.899, 2.46], [9.055, 9.394, 6.757], [3.311, 10.781, 9.598], [4.475, 3.671, 3.587], [9.804, 2.708, 0.958], [2.388, 8.167, 0.514], [0.392, 7.914, 6.55], [5.698, 11.097, 3.11], [0.37, 0.939, 2.474], [3.286, 3.323, 1.125], [5.514, 9.854, 7.472], [8.26, 0.792, 4.568], [11.256, 5.055, 6.742], [4.337, 5.951, 0.131], [0.779, 9.959, 8.646], [5.792, 10.244, 0.527], [5.768, 2.408, 10.952], [4.906, 1.946, 8.55], [8.175, 9.486, 9.833], [3.094, 11.27, 1.347], [9.78, 0.688, 7.087], [1.998, 3.025, 9.119], [5.304, 0.902, 6.0], [9.675, 6.39, 9.015], [10.232, 2.821, 8.983], [8.07, 3.839, 5.331], [0.28, 6.441, 4.264], [2.362, 6.643, 2.726], [0.282, 4.518, 10.697], [3.125, 2.794, 6.21]]}}, "structure_relaxed_by_dft": {"cubic_cell_side_angstrom": 11.27, "positions_angstrom": {"Al": [[4.932, 8.129, 7.729], [4.375, 10.666, 6.264], [3.998, 4.224, 5.213], [4.67, 10.644, 1.783], [9.216, 9.22, 0.022], [6.402, 2.549, 9.317], [3.08, 2.902, 2.803], [9.346, 3.693, 2.373], [0.578, 2.292, 3.677], [5.569, 9.454, 3.903], [1.718, 5.476, 3.946], [8.145, 6.445, 1.664], [4.033, 6.446, 9.757], [2.749, 8.33, 2.201], [0.453, 2.906, 9.958], [10.725, 6.464, 5.836], [2.479, 10.155, 8.145], [1.924, 11.263, 2.785], [10.703, 1.206, 0.954], [5.817, 5.013, 7.708], [4.73, 2.347, 6.878], [8.754, 8.545, 5.151], [2.292, 1.344, 5.555]], "La": [[2.127, 4.74, 7.65], [9.165, 4.587, 10.355], [9.721, 0.544, 9.408], [10.856, 7.94, 2.488], [0.35, 7.528, 8.983], [5.746, 4.313, 1.226], [5.933, 7.797, 0.68], [2.408, 8.032, 5.316], [2.034, 5.455, 0.58], [1.281, 10.175, 11.083], [5.907, 10.728, 9.676], [3.337, 1.815, 10.505], [11.133, 10.465, 6.084], [9.905, 3.053, 6.261], [6.643, 2.408, 4.256], [6.968, 5.912, 4.855], [8.277, 10.598, 2.714], [7.599, 11.14, 6.466], [8.063, 7.614, 8.103]], "N": [[5.463, 3.915, 6.248], [0.656, 1.299, 10.821], [1.626, 9.466, 3.135], [8.96, 6.828, 5.67], [6.053, 6.79, 7.112], [2.855, 5.605, 5.372], [9.757, 10.91, 0.598], [6.513, 6.311, 2.536], [2.596, 11.09, 6.558], [2.565, 1.42, 3.737], [8.56, 8.272, 1.479], [7.206, 9.195, 4.517]], "O": [[7.585, 3.409, 2.442], [7.469, 5.884, 0.055], [10.816, 8.452, 10.968], [3.165, 8.522, 7.596], [1.587, 3.868, 3.201], [4.35, 5.123, 8.67], [0.539, 1.651, 5.398], [4.345, 9.364, 5.11], [7.444, 1.14, 8.919], [9.997, 9.36, 4.141], [2.268, 6.354, 9.574], [9.575, 5.439, 1.933], [10.316, 3.147, 3.73], [7.003, 4.114, 8.771], [5.054, 7.903, 9.522], [4.468, 8.906, 2.449], [9.049, 9.372, 6.75], [3.296, 10.768, 9.591], [4.476, 3.669, 3.577], [9.787, 2.716, 0.952], [2.304, 8.156, 0.537], [0.388, 7.867, 6.561], [5.685, 11.109, 3.128], [0.355, 0.937, 2.47], [3.292, 3.329, 1.111], [5.516, 9.843, 7.467], [8.272, 0.81, 4.564], [11.259, 5.012, 6.704], [4.338, 5.983, 0.153], [0.765, 9.951, 8.624], [5.815, 10.263, 0.553], [5.785, 2.405, 10.951], [4.897, 1.941, 8.544], [8.123, 9.443, 9.845], [3.093, 11.27, 1.342], [9.77, 0.676, 7.087], [1.995, 3.018, 9.099], [5.293, 0.902, 5.989], [9.667, 6.362, 8.99], [10.228, 2.82, 8.982], [8.051, 3.79, 5.359], [0.279, 6.437, 4.254], [2.361, 6.654, 2.738], [0.294, 4.533, 10.684], [3.117, 2.794, 6.192]]}}, "run_times": ["melt and quench on the learned potential PET-MAD-S 1.6 (with VASP's single points, to correct its pressure), 6 runs (97 to 104 atoms): 8,127 to 8,889 s each on 4 vCPUs (AMD EPYC).", "r²SCAN+rVV10 relaxation in VASP, 6 runs (97 to 104 atoms): 330 to 953 s each on 16 vCPUs (AMD EPYC, Intel Xeon).", "r²SCAN response to a field in VASP, 4 runs (97 to 104 atoms): 1,661 to 3,128 s each on 16 vCPUs (AMD EPYC, Intel Xeon).", "r²SCAN+rVV10 force constants in VASP, 4 runs (97 to 104 atoms): 746 to 1,619 s each on 16 vCPUs (AMD EPYC, Intel Xeon).", "r²SCAN+rVV10 elastic constants in VASP, 6 runs (97 to 104 atoms): 983 to 2,193 s each on 16 vCPUs (AMD EPYC, Intel Xeon).", "HSE06 levels in VASP, 4 runs (97 to 104 atoms): 341 to 421 s each on 16 vCPUs (AMD EPYC, Intel Xeon).", "r²SCAN optical spectrum in VASP, 4 runs (97 to 104 atoms): 833 to 1,389 s each on 16 vCPUs (AMD EPYC, Intel Xeon)."]}